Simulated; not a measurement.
{"formula": "Y3Fe7Co2", "space_group": "R-3m", "property": "magnetic ground state among collinear orders", "method": {"name": "r²SCAN", "program": "dft", "known_error": "On metals of V to Ni other than oxides and halides in our tests, it told rightly whether a magnet has a net moment or is an antiferromagnet in 82 of 96, made strong magnets' net moments 14% too large on average, and gave moments to 13 of 22 that have no magnetic order. Its competing phases and elements may have used any of our builds. Put on one zero, their energies agreed within 0.13 meV per atom in nine of ten, but about one magnetic run in fifty ended in another state."}, "notes": ["The moments are spins alone, and a site's is that within a sphere whose radius is about 0.4 of its atom's shortest bond.", "A label such as Y1 counts that element's sites, in the structure's order.", "Moments that are too large can reverse the polarisation's sign, as they do in iron.", "r²SCAN puts the magnetic metals Cr, Fe and Co too low in energy beside many of their compounds, so one that has been made can seem unstable, most of all where that element is among its competing phases.", "In our tests r²SCAN made most magnetic metals' net moments too large, a few by over half. A weak moment can be several times too large, and even a large one may not be real."], "caution": "Some of these results are doubtful; see the notes after them.", "values": {"magnetic_order": "ferrimagnetic", "kind_of_order_is_decided_in_this_method": true, "net_moment_μB_per_formula_unit": 18.27, "magnetisation_T": 1.14, "site_moments_μB": {"Y1": -0.36, "Y2": -0.53, "Fe1": 2.53, "Fe2": 2.74, "Co": 1.86}, "spin_polarisation_at_fermi_level_percent": -51, "list_of_orders": [{"order": "parallel spins on Fe1, Fe2 and Co with Y2 opposed", "energy_meV_per_magnetic_atom": 0}, {"order": "spins opposed in none of the Co–Fe2 pairs at 2.44 Å, all at 2.46 Å and none of the Fe1–Fe2 pairs at 2.58 Å (1.2 μB on Co)", "energy_meV_per_magnetic_atom": 111}, {"order": "spins opposed in all of the Co–Fe2 pairs at 2.44 Å, none at 2.46 Å and none of the Fe1–Fe2 pairs at 2.58 Å (1.3 μB on Co)", "energy_meV_per_magnetic_atom": 122}]}, "structure": {"cell": {"a": 5.171, "c": 24.262}, "sites": [["Y", "3a", 0, 0, 0], ["Y", "6c", 0, 0, 0.1423], ["Fe", "3b", 0, 0, 0.5], ["Fe", "18h", 0.1658, 0.8342, 0.4132], ["Co", "6c", 0, 0, 0.3326]], "relaxed_in": "r²SCAN", "starting_structure": "a calculated one from the Alexandria database"}, "ground_state": {"method": "r²SCAN", "program": "dft", "energy_above_hull_meV_per_atom": 54}, "notes_on_the_results": {"notes": ["By their coarse meshes of k-points, the list's energies can be several meV off.", "The polarisation is averaged over about 0.1 eV, and is negative since it favours the minority spin.", "This is the lowest state found from 15 collinear starts. The list's distances and energies, per Fe or Co atom, are from rougher runs with fewer k-points, on the structure relaxed from parallel spins. With the two compared states relaxed and with the full k-points, the best other state whose large spins aren't parallel lies 95 meV per Fe or Co atom higher. The list leaves out further states, from +195 up."]}}